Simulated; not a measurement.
{"formula": "TiNb2O7", "space_group": "Cm", "property": "Bader charges", "method": {"name": "r²SCAN, with Bader's analysis of the density", "program": "our DFT code", "known_error": "In our tests on over 100 crystals, our DFT code's and VASP's mean charges of an element differed by 0.01 e in the median, and by about 0.3 e at most, in perchlorates, where our DFT code's match a calculation with all the electrons."}, "notes": ["Sites are numbered by element in the order of the structure's list, and are given only where an element's atoms differ by 0.05 e or more.", "A Bader charge is not an oxidation state: in a salt it's usually smaller, and in an alloy it also counts how the atoms share the space.", "Our own script averages the atoms' charges, and gives any maximum of the density on a bond between two like atoms of a non-metal or metalloid to those atoms.", "The remaining notes are on the crystal's structure and ground state.", "The gap in r²SCAN is typically 20 to 30% too narrow, by our tests."], "structure": {"cell": {"a": 20.539, "b": 3.77, "c": 12.015, "beta": 120.13}, "sites": [["Ti", "2a", 0, 0, 0], ["Ti", "2a", 0.0789, 0, 0.6451], ["Ti", "2a", 0.2908, 0, 0.3643], ["Nb", "2a", 0.11, 0, 0.3649], ["Nb", "2a", 0.1818, 0, 0.0055], ["Nb", "2a", 0.7069, 0, 0.6413], ["Nb", "2a", 0.8213, 0, 0.0083], ["Nb", "2a", 0.892, 0, 0.6343], ["Nb", "2a", 0.9248, 0, 0.3746], ["O", "2a", 0.0259, 0, 0.4222], ["O", "2a", 0.048, 0, 0.1972], ["O", "2a", 0.0995, 0, 0.0188], ["O", "2a", 0.1261, 0, 0.815], ["O", "2a", 0.1736, 0, 0.6023], ["O", "2a", 0.2067, 0, 0.3805], ["O", "2a", 0.2504, 0, 0.1974], ["O", "2a", 0.2936, 0, 1.003], ["O", "2a", 0.3708, 0, 0.5817], ["O", "2a", 0.4037, 0, 0.3845], ["O", "2a", 0.4991, 0, -0.0004], ["O", "2a", 0.598, 0, 0.6291], ["O", "2a", 0.6261, 0, 0.4234], ["O", "2a", 0.7103, 0, 0.0074], ["O", "2a", 0.7526, 0, 0.8136], ["O", "2a", 0.7898, 0, 0.6196], ["O", "2a", 0.8264, 0, 0.4044], ["O", "2a", 0.8776, 0, 0.1976], ["O", "2a", 0.9014, 0, 0.9899], ["O", "2a", 0.9494, 0, 0.8037], ["O", "2a", 0.9754, 0, 0.5872]], "relaxed_in": "r²SCAN", "starting_structure": "a calculated one from the Materials Project"}, "values": {"mean_charges_e": {"Ti": 2.35, "Nb": 2.87, "O": -1.16}, "charges_of_unlike_sites_e": {"Ti1": 2.41, "Ti2": 2.33, "Ti3": 2.33, "Nb1": 2.84, "Nb2": 2.9, "Nb3": 2.86, "Nb4": 2.9, "Nb5": 2.87, "Nb6": 2.87, "O1": -1.2, "O2": -1.05, "O3": -1.06, "O4": -1.1, "O5": -1.27, "O6": -1.12, "O7": -1.1, "O8": -1.22, "O9": -1.21, "O10": -1.21, "O11": -1.08, "O12": -1.22, "O13": -1.23, "O14": -1.23, "O15": -1.11, "O16": -1.14, "O17": -1.28, "O18": -1.13, "O19": -1.05, "O20": -1.05, "O21": -1.23}, "mean_basin_volumes_Å3": {"Ti": 7.3, "Nb": 9.5, "O": 15.0}}, "ground_state": {"method": "r²SCAN", "program": "our DFT code", "energy_above_hull_meV_per_atom": 24, "magnetic_order": "none"}, "notes_on_the_results": {"notes": ["The basins leave out 2% of the cell, where the density is under 0.001 electrons per bohr³.", "The remaining notes are on the crystal's structure and ground state.", "Another structure of this formula, one from the Materials Project in space group P1, lies 19 meV per atom below the crystal."]}, "run_times": {"this_property": ["Our DFT code, r²SCAN single point with Bader charges (30 atoms, 120 k-points): 26 s on 16 vCPUs (AMD EPYC)."]}}